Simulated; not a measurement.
{"formula": "Gd3CuSiS7", "space_group": "P6_3", "property": "surface energy and band edges", "of": {"face": "(1 0 -1 1)", "terminations": ["GdS2 (out of GdS3), with S at 0.36 Å, Gd (out of GdS) at 0.46 Å and Cu at 1.24 Å beneath it as cut", "S (out of GdS), with S (out of GdS3) at 0.46 Å and Gd at 0.69 Å beneath it as cut"]}, "method": {"name": "r²SCAN on a slab", "program": "dft"}, "notes": ["The cut isn't flat, but goes round some atoms.", "The cut breaks 15.5 Gd–S (2.81 to 3.12 Å) and 1.0 Si–S (2.13 Å) bonds per nm², besides 1.0 Cu–Cu (2.86 Å) contacts, for the two new faces together.", "The slab's two sides differ, so its energy and stress are their means, and any pair of numbers is in the order of the terminations.", "The slab is bare and stoichiometric. A learned potential (PET-OMat, with Tb for Gd) chose its cut.", "The remaining notes are on the crystal's structure and ground state.", "The gap in r²SCAN is typically 20 to 30% too narrow, by our tests.", "r²SCAN can choose the wrong magnetic order, or give one to a crystal that really has none."], "caution": "Some of these results are doubtful; see the notes after them.", "structure": {"cell": {"a": 9.976, "c": 5.72}, "sites": [["Gd", "6c", 0.1271, 0.3571, 0], ["Cu", "2a", 0, 0, 0.4634], ["Si", "2b", "1/3", "2/3", 0.5888], ["S", "2b", "1/3", "2/3", 0.2217], ["S", "6c", 0.0911, 0.2544, 0.4771], ["S", "6c", 0.1088, 0.5851, 0.7349]], "relaxed_in": "r²SCAN", "starting_structure": "a calculated one from the Materials Project", "slab": {"atoms": 120, "thickness_A": 23.8, "surface_cell": {"a": 9.98, "b": 11.5, "gamma": 64.3}}}, "values": {"mean_surface_energy_J_per_m2": null, "ionisation_energy_eV": null, "electron_affinity_eV": null}, "ground_state": {"method": "r²SCAN", "program": "dft", "energy_above_hull_meV_per_atom": 0, "magnetic_order": "ferrimagnetic", "kind_of_order_is_decided_in_this_method": false}, "notes_on_the_results": {"notes": ["As cut, the slab has an electric field inside, from a polar cut or from charge that passes between its sides, and it wasn't relaxed. Another termination of this face needn't have one. Such a field tilts a slab's levels, and makes its energy depend on its thickness. So its figures are unreliable, and none is given as a value.", "The remaining notes are on the crystal's structure and ground state.", "The magnetic order is undecided, since the lowest states are too close to rank with confidence.", "The gap depends on the order: in r²SCAN and on the same k-points, another state, with opposed spins and no net moment, has a gap that is 0.05 eV wider."], "on_the_method": {"known_error": "None applies, since it gives no value."}}, "run_times": {"this_property": ["The learned potential PET-OMat, first guess at the structure, which DFT may not use (24 atoms): 9 s on 4 vCPUs (Intel Xeon).", "The learned potential PET-OMat, screening and relaxations of candidate slabs, 5 runs: from 57 s (at most 96 atoms, 1 face) to 5.2 min (at most 96 atoms, 12 faces) on 16 vCPUs, summing to 13 min.", "r²SCAN relaxation in a fixed cell, 9 runs (spin-polarised, cell with vacuum): from 55 s (72 atoms, 3 k-points, 5 steps) to 12 min (120 atoms, 8 k-points, 6 steps) on 16 vCPUs, summing to 45 min.", "r²SCAN single point, 24 runs (spin-polarised): from 16 s (24 atoms, 36 k-points) to 10 min (72 atoms, 36 k-points, cell with vacuum) on 16 vCPUs, summing to 71 min.", "r²SCAN single point, 2 runs (spin-polarised, cell with vacuum): 35 min (120 atoms, 30 k-points) and 75 min (72 atoms, 36 k-points) on 32 vCPUs (Intel Xeon).", "r²SCAN single point with band energies, 4 runs (spin-polarised): from 16 s (24 atoms, 36 k-points, bands at 1 k-point) to 22 min (120 atoms, 10 k-points, bands at 18 k-points, cell with vacuum) on 16 vCPUs, summing to 40 min.", "HSE06 single point with band energies (24 atoms, 36 k-points, bands at 3 k-points, spin-polarised): 3.4 min on 32 vCPUs (Intel Xeon).", "HSE06 single point, 4 runs (spin-polarised, cell with vacuum): from 5.0 min (48 atoms, 6 k-points) to 19 min (48 atoms, 9 k-points) on 16 vCPUs, summing to 42 min.", "Together these used 117 vCPU-hours.", "These runs were for 7 cuts of its faces together."]}}